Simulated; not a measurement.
{"formula": "TlAgBe2Cl6", "space_group": "C2/c", "property": "electric field gradients and quadrupole couplings", "method": {"name": "r²SCAN", "program": "dft", "known_error": "In our tests on 74 crystals, 83 quadrupole couplings of various elements lay typically 10% from the measured ones, and within 25% four times in five, though small ones can be far off."}, "notes": ["The gradients are for atoms at rest. Vzz is the tensor's principal value of largest size. A coupling is the size of eQVzz/h, for the isotope's tabulated quadrupole moment Q (Stone, IAEA, INDC(NDS)-0833, 2021). A site's number counts its element's sites in the structure's order.", "Spin–orbit coupling is left out, which can move the gradients at and beside Tl. In our tests it moved some heavy elements' by next to nothing, and Bi's in Bi₂Se₃ by over half.", "We haven't compared a gradient at Tl with measurement, so the known error doesn't cover it.", "The remaining notes are on the crystal's structure and ground state.", "r²SCAN puts Cu's and Ag's filled d levels too high, so such a compound's gap is typically 1 to 2 eV too narrow, and can close.", "With spin–orbit coupling a gap in r²SCAN is usually too narrow, so it needn't be nearer the real one than the gap without."], "values": {"sites": {"Tl": {"Vzz_1e21_V_per_m2": 6.77, "asymmetry": 0.72}, "Ag": {"Vzz_1e21_V_per_m2": -2.68, "asymmetry": 0.72}, "Be": {"Vzz_1e21_V_per_m2": -0.29, "asymmetry": 0.65, "isotope": "9Be", "quadrupole_coupling_size_MHz": 0.373, "highest_NQR_line_MHz": 0.199}, "Cl1": {"Vzz_1e21_V_per_m2": 8.7, "asymmetry": 0.48, "Vzz_axis": "towards a neighbouring Be", "isotope": "35Cl", "quadrupole_coupling_size_MHz": 17.2, "highest_NQR_line_MHz": 8.92}, "Cl2": {"Vzz_1e21_V_per_m2": 11.3, "asymmetry": 0.49, "Vzz_axis": "at 24° to its shortest bond (to Be)", "isotope": "35Cl", "quadrupole_coupling_size_MHz": 22.3, "highest_NQR_line_MHz": 11.6}, "Cl3": {"Vzz_1e21_V_per_m2": 10.6, "asymmetry": 0.15, "Vzz_axis": "at 12° to its shortest bond (to Be)", "isotope": "35Cl", "quadrupole_coupling_size_MHz": 21.0, "highest_NQR_line_MHz": 10.5}}}, "structure": {"cell": {"a": 12.531, "b": 11.703, "c": 6.547, "beta": 104.92}, "sites": [["Tl", "4e", 0, 0.2008, 0.25], ["Ag", "4e", 0, 0.6245, 0.25], ["Be", "8f", 0.2178, 0.0829, 0.7712], ["Cl", "8f", 0.1195, 0.4311, 0.1522], ["Cl", "8f", 0.1467, 0.0237, 0.009], ["Cl", "8f", 0.1663, 0.2423, 0.7017]], "relaxed_in": "r²SCAN", "starting_structure": "a calculated one from the Alexandria database"}, "ground_state": {"method": "r²SCAN", "program": "dft", "energy_above_hull_meV_per_atom": 24, "magnetic_order": "none"}, "notes_on_the_results": {"notes": ["By Löwdin's projections, Cl1's p orbital along the axis of Vzz holds 1.70 electrons, and the two across it 1.87 each on average; Cl2's p orbital along the axis of Vzz holds 1.62 electrons, and the two across it 1.85 each on average; Cl3's p orbital along the axis of Vzz holds 1.69 electrons, and the two across it 1.87 each on average. These counts move charge from anions to cations, so they compare only between sites with like neighbours, and to about 0.03 electron. In our tests such counts followed large changes of a gradient, but not always those of about 10%."]}, "run_times": {"this_property": ["r²SCAN single point with electric field gradients (20 atoms, 90 k-points): 8 s on 16 vCPUs (AMD EPYC).", "r²SCAN single point (20 atoms, 90 k-points): 9 s on 16 vCPUs (AMD EPYC).", "Together these used 4.5 vCPU-minutes."]}}